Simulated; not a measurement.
{"formula": "La2YZrO", "space_group": "P4/mmm", "property": "Bader charges", "method": {"name": "r²SCAN+rVV10, with Bader's analysis of the density", "program": "our DFT code", "known_error": "In our tests on over 100 crystals, our DFT code's and VASP's mean charges of an element differed by 0.01 e in the median, and by about 0.3 e at most, in perchlorates, where our DFT code's match a calculation with all the electrons."}, "notes": ["A Bader charge is not an oxidation state: in a salt it's usually smaller, and in an alloy it also counts how the atoms share the space.", "Our own script averages the atoms' charges, and gives any maximum of the density on a bond between two like atoms of a non-metal or metalloid to those atoms.", "Electrons between the atoms, as in an electride, count as an atom's unless the density has a maximum there."], "caution": "The crystal's structure or ground state is in some doubt; see the notes after the results.", "values": {"mean_charges_e": {"La": 0.67, "Y": 1.14, "Zr": -0.99, "O": -1.49}, "mean_basin_volumes_Å3": {"La": 27.6, "Y": 20.1, "Zr": 37.1, "O": 12.6}}, "structure": {"cell": {"a": 5.223, "c": 4.579}, "sites": [["La", "2e", 0, 0.5, 0.5], ["Y", "1a", 0, 0, 0], ["Zr", "1c", 0.5, 0.5, 0], ["O", "1b", 0, 0, 0.5]], "relaxed_in": "r²SCAN+rVV10", "starting_structure": "a calculated one from the Alexandria database"}, "ground_state": {"method": "r²SCAN+rVV10", "program": "our DFT code", "energy_above_hull_meV_per_atom": 100, "magnetic_order": "antiferromagnetic"}, "notes_on_the_results": {"notes": ["The remaining notes are on the crystal's structure and ground state.", "Only some starts reach its moments, and DFT often gives such a metal moments that the real one lacks, so this one's may not be real."]}, "run_times": {"this_property": ["Our DFT code, r²SCAN+rVV10 single point with Bader charges (10 atoms, 350 k-points, spin-polarised): 62 s on 16 vCPUs (Intel Xeon)."]}}